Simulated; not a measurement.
{"formula": "FeCrO3", "space_group": "R-3c", "property": "random alloy", "of": {"alloy": "(Fe1-xCrx)2O3", "x": 0.5}, "method": {"name": "r²SCAN+U (U = 2.5 eV on Fe and 1 eV on Cr) on a special quasirandom cell of 60 atoms, at 0 K and without the entropy of mixing; the gap is HSE06's without spin–orbit coupling, from that cell's highest filled level to its lowest empty one", "program": "The DFT code, and icet 4.0 for the arrangement", "known_error": "In our tests on 44 magnetic insulators of 3d metals, HSE06 missed the measured gap, mostly an edge of absorption, by 0.7 eV on average, and was usually too wide."}, "notes": ["The gap is that of one small arrangement, whose outermost levels may lie on a few atoms, so it can differ in a larger cell.", "r²SCAN+U can choose the wrong magnetic order for an end member, or give one to a crystal that really has none.", "The distances are means over each shared site's 6 nearest atoms.", "The formation energy is relative to Fe's fitted energy, Cr's fitted energy and O₂'s fitted energy."], "structure": {"cell": {"a": 5.028, "c": 13.613}, "sites": [[{"Fe": 0.5, "Cr": 0.5}, "12c", 0, 0, 0.1482], ["O", "18e", 0.3044, 0, 0.25]], "relaxed_in": "r²SCAN+U", "starting_structure": "one between the relaxed Fe2O3 and Cr2O3, both begun in the structure of Fe2O3, which is a measured one from the Crystallography Open Database"}, "values": {"band_gap_eV": 3.06, "mixing_energy_meV_per_atom": 13.7, "interaction_parameter_eV_per_shared_site": 0.137, "formation_energy_eV_per_atom": -2.025, "net_spin_moment_μB_per_atom": 0.0, "mean_sizes_of_spin_moments_in_atomic_spheres_μB": {"Fe": 3.89, "Cr": 2.35, "O": 0.07}, "density_g_per_cm3": 5.21, "volume_Å3_per_atom": 9.94, "volume_above_vegards_law_percent": 0.1, "mean_nearest_neighbour_distances_Å": {"Fe–O": 2.03, "Cr–O": 2.0}}, "measured": ["Measured on undoped CrFeO3 (alloy, R-3c): band gap 1.67 eV (diffuse reflectance at room temperature)."], "ground_state": {"method": "r²SCAN+U", "program": "dft", "energy_above_hull_meV_per_atom": 14}, "notes_on_the_results": {"notes": ["The cell's spins were started in the antiferromagnetic order that was found for Fe2O3. No other start was tried, so a lower state may exist, and a real alloy's spins may be disordered. The mixing energy is taken from each end member's own lowest state, which for Cr2O3 is antiferromagnetic.", "The structure is the supercell's average, in Fe2O3's symmetry, and the atoms lie up to 0.08 Å from its sites. A learned potential took the relaxation's first steps, and DFT finished it.", "Another structure of this formula, one from the Materials Project in space group R-3, lies 9 meV per atom below the crystal. That structure has a formation energy of −2.034 eV per atom and 9.9 Å³ per atom, and is listed with 10 atoms in its primitive cell. On its own mesh of k-points, that structure's gap is 1.8 eV in r²SCAN+U (a full calculation may find another magnetic order, and a gap that differs by about 1 eV). The Materials Project or the COD lists a sample in that space group."]}, "run_times": {"this_property": ["r²SCAN+U single point, 18 runs: from 4 s (10 atoms, 108 k-points, spin-polarised, light settings) to 15 s (10 atoms, 432 k-points, spin-polarised) on 4 vCPUs, summing to 2.4 min.", "r²SCAN+U relaxation (10 atoms, 108 k-points, spin-polarised, 5 steps): 8 s on 4 vCPUs (Intel Xeon 6975P-C).", "r²SCAN+U relaxation (10 atoms, 108 k-points, spin-polarised, 6 steps): 4 s on 16 vCPUs (AMD EPYC 9R45).", "r²SCAN+U single point with band energies, 3 runs (10 atoms, 432 k-points, spin-polarised): from 12 s (bands at 61 k-points) to 25 s (bands at 94 k-points) on 4 vCPUs, summing to 59 s.", "The learned potential PET-OMat, first guess at the structure, which DFT may not use (10 atoms): 9 s on 4 vCPUs (AMD EPYC).", "r²SCAN+U single point, 16 runs: from 5 s (10 atoms, 98 k-points, light settings) to 17 s (20 atoms, 64 k-points, spin-polarised, light settings) on 4 vCPUs (AMD EPYC), summing to 2.8 min.", "r²SCAN+U single point (60 atoms, 80 k-points, spin-polarised): 3.4 min on 16 vCPUs (AMD EPYC).", "r²SCAN+U relaxation, 2 runs (10 atoms, spin-polarised, 6 steps): 13 s (108 k-points) and 16 s (98 k-points) on 4 vCPUs (AMD EPYC).", "r²SCAN+U relaxation, 2 runs (spin-polarised): 14 s (20 atoms, 60 k-points, 6 steps) and 2.1 min (60 atoms, 3×3×3 k-mesh, 5 steps) on 16 vCPUs (AMD EPYC).", "r²SCAN+U single point with band energies, 4 runs (spin-polarised): from 12 s (10 atoms, 432 k-points, bands at 92 k-points) to 6.0 min (60 atoms, 80 k-points, bands at 108 k-points) on 16 vCPUs (AMD EPYC), summing to 15 min.", "r²SCAN+U single point with band energies (10 atoms, 432 k-points, bands at 40 k-points, spin-polarised): 23 s on 4 vCPUs (AMD EPYC).", "The learned potential PET-OMat, relaxations of the shaken end members, with the choice of their supercell (60 atoms): 30 s on 4 vCPUs (AMD EPYC).", "icet and the learned potential PET-OMat, search for a special quasirandom structure, and its relaxation to start DFT from (60 atoms): 29 s on 4 vCPUs (AMD EPYC).", "HSE06 single point with band energies (60 atoms, 12 k-points, bands at 5 k-points, spin-polarised): 3.4 min on 32 vCPUs (AMD EPYC).", "Together these used 8.0 vCPU-hours.", "Its runs, timed or not, include those on its pure end members."]}}